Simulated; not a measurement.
{"formula": "C7H7Cl2NO2S", "space_group": "P-1", "property": "Bader charges", "method": {"name": "r²SCAN+rVV10, with Bader's analysis of the density", "program": "our DFT code", "known_error": "In our tests on over 100 crystals, our DFT code's and VASP's mean charges of an element differed by 0.01 e in the median, and by about 0.3 e at most, in perchlorates, where our DFT code's match a calculation with all the electrons."}, "notes": ["Sites are numbered by element in the order of the structure's list, and are given only where an element's atoms differ by 0.05 e or more.", "A Bader charge is not an oxidation state: in a salt it's usually smaller, and in an alloy it also counts how the atoms share the space.", "Our own script averages the atoms' charges, and gives any maximum of the density on a bond between two like atoms of a non-metal or metalloid to those atoms.", "The remaining notes are on the crystal's structure and ground state.", "In a crystal of molecules, the gap in r²SCAN+rVV10 was typically 35 to 45% narrower than by G₀W₀ in our tests."], "values": {"mean_charges_e": {"C": 0.06, "H": 0.16, "O": -1.39, "N": -1.44, "S": 3.14, "Cl": -0.24}, "charges_of_unlike_sites_e": {"C1": 0.44, "C2": 0.03, "C3": 0.05, "C4": 0.04, "C5": 0.06, "C6": 0.02, "C7": -0.2, "H1": 0.11, "H2": 0.5, "H3": 0.11, "H4": 0.13, "H5": 0.1, "H6": 0.09, "H7": 0.09}, "mean_basin_volumes_Å3": {"C": 10.0, "H": 5.6, "O": 18.6, "N": 13.2, "S": 5.7, "Cl": 28.9}}, "structure": {"cell": {"a": 5.848, "b": 8.007, "c": 9.909, "alpha": 95.24, "beta": 102.25, "gamma": 88.48}, "sites": [["C", "2i", 0.0098, 0.1818, 0.3384], ["C", "2i", 0.0348, 0.7207, 0.3889], ["C", "2i", 0.1576, 0.3258, 0.5621], ["C", "2i", 0.1827, 0.2783, 0.428], ["C", "2i", 0.1849, 0.8644, 0.6129], ["C", "2i", 0.2064, 0.8174, 0.4779], ["C", "2i", 0.2746, 0.7128, 0.9844], ["H", "2i", 0.0501, 0.6814, 0.2838], ["H", "2i", 0.0355, 0.9861, 0.838], ["H", "2i", 0.3348, 0.3144, 0.3921], ["H", "2i", 0.2891, 0.6286, 0.0662], ["H", "2i", 0.3547, 0.657, 0.9011], ["H", "2i", 0.3584, 0.8555, 0.4426], ["H", "2i", 0.3515, 0.8347, 0.0242], ["O", "2i", 0.1276, 0.168, 0.9763], ["O", "2i", 0.1295, 0.4118, 0.1499], ["N", "2i", 0.0398, 0.1259, 0.2041], ["S", "2i", 0.0263, 0.2565, 0.0833], ["Cl", "2i", 0.3801, 0.4406, 0.6728], ["Cl", "2i", 0.4055, 0.9786, 0.7246]], "relaxed_in": "r²SCAN+rVV10", "starting_structure": "a measured one from the Crystallography Open Database"}, "ground_state": {"method": "r²SCAN+rVV10", "program": "our DFT code", "energy_above_hull_meV_per_atom": 290, "magnetic_order": "none"}, "notes_on_the_results": {"notes": ["The remaining notes are on the crystal's structure and ground state.", "Its volume ends 6% smaller than in the measured structure from which it began. The calculation leaves out thermal and zero-point expansion."]}, "run_times": {"this_property": ["Our DFT code, r²SCAN+rVV10 single point with Bader charges (40 atoms, 90 k-points): 26 s on 16 vCPUs (AMD EPYC)."]}}